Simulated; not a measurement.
{"formula": "LiTlPaSe3", "space_group": "P2_1/m", "property": "band gap", "method": {"name": "HSE06, without phonons or spin–orbit coupling", "program": "dft", "known_error": "We have no test on such magnets, and in our tests on four magnetic dioxides of actinides HSE06 missed the measured gap by 0.3 eV on average."}, "notes": ["Whether the gap is direct is judged in the zone of the magnetic cell, which is twice as large as the crystal's primitive cell and folds its bands.", "Spin–orbit coupling, which is left out, splits a partly filled f shell, and may change this gap markedly.", "The remaining notes are on the crystal's structure and ground state.", "Few compounds of Pa have been made, so a missing competing phase is likelier than usual.", "A partly filled 5f shell has several states in r²SCAN, and a calculation can end in one that is up to 0.1 eV per atom above the lowest, with another gap and another ranking of the magnetic orders.", "r²SCAN puts the filled 5f levels of protactinium too high and the empty ones too low, so the real gap may be much wider than r²SCAN's.", "r²SCAN+rVV10 can choose the wrong magnetic order, or give one to a crystal that really has none."], "caution": "The crystal's structure or ground state is in some doubt; see the notes after the results.", "structure": {"cell": {"a": 8.896, "b": 4.255, "c": 9.257, "beta": 103.57}, "sites": [["Li", "2e", 0.0784, 0.25, 0.0923], ["Tl", "2e", 0.1956, 0.25, 0.7517], ["Pa", "2e", 0.6782, 0.25, 0.6592], ["Se", "2e", 0.1198, 0.25, 0.3757], ["Se", "2e", 0.5456, 0.25, 0.3374], ["Se", "2e", 0.7914, 0.25, 0.9655]], "relaxed_in": "r²SCAN+rVV10", "starting_structure": "a calculated one from the Alexandria database"}, "values": {"band_gap_eV": 2.25, "gap_type": "direct", "least_direct_gap_eV": 2.25, "band_gap_with_spin_orbit_eV": null}, "ground_state": {"method": "r²SCAN+rVV10", "program": "dft", "energy_above_hull_meV_per_atom": 38, "band_gap_eV": 0.66, "band_gap_with_spin_orbit_eV": 0.48, "magnetic_order": "antiferromagnetic"}, "notes_on_the_results": {"notes": ["HSE06 with spin–orbit coupling isn't set up here for magnets. The change that the coupling makes in r²SCAN+rVV10 would leave a gap of 2.07 eV, but what it does to this partly filled shell there needn't hold in HSE06.", "The remaining notes are on the crystal's structure and ground state.", "The ground state's moments on protactinium are the spins alone, without the orbital moments that spin–orbit coupling brings. The real moments on protactinium, and their order, may be quite different, or they may vanish.", "The ground state's band edges weren't searched for again with spin–orbit coupling, so its gap with that may be too wide."]}, "run_times": {"this_property": ["HSE06 single point with band energies, 2 runs (24 atoms, 12 k-points, bands at 6 k-points, spin-polarised): 26 to 29 min each on 32 vCPUs (Intel Xeon).", "PBEsol+U single point, 2 runs (24 atoms, 4 k-points, spin-polarised): 78 s to 6.0 min each on 4 vCPUs (Intel Xeon).", "PBEsol+U search for the lowest filling of the orbitals (24 atoms, 4 k-points, spin-polarised, light settings): 14 min on 4 vCPUs (Intel Xeon).", "Together these used 31 vCPU-hours."]}}